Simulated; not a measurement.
{"formula": "Ba6Si2O", "space_group": "P2_1/c", "property": "band gap under pressure", "method": {"name": "r²SCAN, from cells of slightly less and more volume with the shape and atoms relaxed, at 0 K", "program": "dft", "known_error": "In our tests of r²SCAN on nine mostly stiff crystals without moments, the gap's dE/d ln V was on average 1.0 eV from the measured one and its dE/dP 7 meV per GPa, though a soft crystal's error per GPa can be many times that."}, "caution": "The crystal's structure or ground state is in some doubt; see the notes after the results.", "values": {"gap_slope_with_pressure_meV_per_GPa": -48.6, "gap_slope_with_log_volume_eV": 1.09, "least_direct_gap_slope_with_log_volume_eV": 1.09, "hydrostatic_bulk_modulus_GPa": 22.3}, "structure": {"cell": {"a": 7.584, "b": 8.145, "c": 13.327, "beta": 124.56}, "sites": [["Ba", "4e", 0.1269, 0.1999, 0.4437], ["Ba", "4e", 0.2406, 0.6788, 0.4472], ["Ba", "4e", 0.3412, 0.0317, 0.2386], ["Si", "4e", 0.2249, 0.0735, 0.7498], ["O", "2a", 0, 0, 0]], "relaxed_in": "r²SCAN", "starting_structure": "a calculated one from the Alexandria database"}, "ground_state": {"method": "r²SCAN", "program": "dft", "energy_above_hull_meV_per_atom": null, "band_gap_eV": 0.15, "magnetic_order": "none"}, "notes_on_the_results": {"notes": ["With 1% less and more volume (steps of 0.01 in ln V), and the shape and atoms relaxed, the pressure changes by +0.23 and −0.22 GPa, which is a bulk modulus of 22.3 GPa. Each 1% of volume changes a by 0.21%, b by 0.46% and c by 0.29%, and the angles too.", "The r²SCAN gap changes by −10 meV when squeezed and by +11 meV when stretched, so dE/d ln V is 1.09 eV and dE/dP is −48.6 meV per GPa.", "The gap stays direct, so the least direct gap has nearly the same slope.", "The remaining notes are on the crystal's structure and ground state.", "In r²SCAN, a gap as narrow as this crystal's is often half the real one, or less."]}, "run_times": {"this_property": ["r²SCAN relaxation in a fixed cell, 7 runs (18 atoms, 60 k-points): from 14 s (1 step) to 45 s (4 steps) on 16 vCPUs (AMD EPYC), summing to 3.3 min.", "r²SCAN single point with band energies, 2 runs (18 atoms, 36 k-points): 25 s (bands at 94 k-points) and 31 s (bands at 95 k-points) on 16 vCPUs (AMD EPYC).", "Together these used 67 vCPU-minutes."]}}